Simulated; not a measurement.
{"formula": "YNbCo2Sb2", "space_group": "Pmn2_1", "property": "Mössbauer parameters", "of": {"nucleus": "121Sb"}, "method": {"name": "r²SCAN", "program": "dft", "known_error": "In our tests its isomer shifts missed 16 measured ones by 0.5 mm/s on average, and its quadrupole couplings missed 83 measured ones of various elements, three of them Sb's, by 10% in the median."}, "notes": ["The parameters are for atoms at rest. Velocities are for the γ ray of 37.13 keV. The coupling is eQVzz, for the ground level's tabulated quadrupole moment Q of −543 mb (Stone, IAEA, INDC(NDS)-0833, 2021). A site's number counts its element's sites in the structure's order.", "The isomer shift is against InSb, from the density at the nucleus by a straight line that is fitted to the measured shifts of 16 sites. In our tests that line put InSb itself at +0.47 mm/s, and not at zero. How well it ranks similar crystals hasn't been tested.", "Spin–orbit coupling is left out, which can move the gradients at and beside Sb. In our tests it moved some heavy elements' by next to nothing, and Bi's in Bi₂Se₃ by over half.", "The remaining notes are on the crystal's structure and ground state.", "r²SCAN puts the magnetic metals Cr, Fe and Co too low in energy beside many of their compounds, so one that has been made can seem unstable, most of all where that element is among its competing phases."], "caution": "The crystal's structure or ground state is in some doubt; see the notes after the results.", "values": {"sites": {"Sb1": {"isomer_shift_mm_per_s": 2.45, "quadrupole_coupling_mm_per_s": -2.68, "Vzz_1e21_V_per_m2": 6.11, "asymmetry": 0.7, "Vzz_axis": "at 79° to its shortest bond (to Co)"}, "Sb2": {"isomer_shift_mm_per_s": 2.76, "quadrupole_coupling_mm_per_s": 2.1, "Vzz_1e21_V_per_m2": -4.79, "asymmetry": 0.7, "Vzz_axis": "at 32° to its shortest bond (to Co)"}}, "mean_isomer_shift_mm_per_s": 2.6}, "structure": {"cell": {"a": 4.304, "b": 8.684, "c": 6.119}, "sites": [["Y", "2a", 0, 0.1223, 0], ["Nb", "2a", 0, 0.6212, 0.0164], ["Co", "2a", 0, 0.3899, 0.2731], ["Co", "2a", 0, 0.8445, 0.2309], ["Sb", "2a", 0, 0.1363, 0.4993], ["Sb", "2a", 0, 0.6209, 0.5197]], "relaxed_in": "r²SCAN", "starting_structure": "a calculated one from the Open Quantum Materials Database"}, "ground_state": {"method": "r²SCAN", "program": "dft", "energy_above_hull_meV_per_atom": 69, "magnetic_order": "none"}, "notes_on_the_results": {"notes": ["By Löwdin's projections, Sb1's valence shell holds 1.47 s and 3.74 p electrons, of which the p orbital along the axis of Vzz holds 1.24 electrons, and the two across it 1.25 each on average; Sb2's valence shell holds 1.47 s and 3.69 p electrons, of which the p orbital along the axis of Vzz holds 1.24 electrons, and the two across it 1.22 each on average. These counts move charge from anions to cations, so they compare only between sites with like neighbours, and to about 0.03 electron. In our tests an imbalance of under 0.2 electron followed the gradient poorly. In a few test crystals an s electron was worth about −19 mm/s of shift, and a p electron +1.", "The remaining notes are on the crystal's structure and ground state.", "Without spin–orbit coupling, a narrow gap in r²SCAN of a compound of Sb, Te, Hg or Tl can be too wide as well as too narrow."]}, "run_times": {"this_property": ["r²SCAN single point with electric field gradients (12 atoms, 180 k-points): 35 s on 4 vCPUs (AMD EPYC).", "r²SCAN single point (12 atoms, 180 k-points): 45 s on 4 vCPUs (AMD EPYC).", "Together these used 5.3 vCPU-minutes."]}}